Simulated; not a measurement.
{"formula": "Mn3FeSn2(PO4)6", "space_group": "P1", "property": "Mössbauer parameters", "of": {"nucleus": "119Sn"}, "method": {"name": "r²SCAN", "program": "dft", "known_error": "In our tests its isomer shifts missed 27 measured ones by 0.12 mm/s on average, and its splittings were typically a quarter off, and too large for tin(II)."}, "notes": ["The parameters are for atoms at rest. Velocities are for the γ ray of 23.87 keV. They are calculated without the U, on the structure and in the magnetic order that r²SCAN+U gave. The splitting has the sign of eQVzz, for the excited level's tabulated quadrupole moment Q of −132 mb (Stone, IAEA, INDC(NDS)-0833, 2021). A site's number counts its element's sites in the structure's order.", "The hyperfine field rests on the calculated magnetic order, leaves out its orbital and dipolar parts, and isn't given as a value. At Sb in Pd₂MnSb it was 15% too large (Phys. Rev. C 13, OSTI 7362589).", "The isomer shift is against CaSnO₃ or SnO₂, from the density at the nucleus by a straight line that is fitted to the measured shifts of 27 sites. How well it ranks similar crystals hasn't been tested.", "Spin–orbit coupling is left out, which can move the gradients at and beside Sn. In our tests it moved some heavy elements' by next to nothing, and Bi's in Bi₂Se₃ by over half.", "The gradients are those of the magnetic state, whose order, uneven filling of the orbitals or slight distortion can give a site a gradient or an asymmetry that the structure's symmetry forbids.", "The remaining notes are on the crystal's structure and ground state.", "In our tests on oxides, the gap in r²SCAN with a U missed measured ones by 0.5 eV on average, and was about as often too wide as too narrow.", "r²SCAN+U can choose the wrong magnetic order, or give one to a crystal that really has none.", "With a U, an order of the d orbitals can distort a crystal far more than it really does."], "caution": "The crystal's structure or ground state is in some doubt; see the notes after the results.", "values": {"sites": {"Sn1": {"isomer_shift_mm_per_s": 0.0, "quadrupole_splitting_mm_per_s": 0.6, "Vzz_1e21_V_per_m2": -6.75, "asymmetry": 0.67, "Vzz_axis": "at 27° to its shortest bond (to O)", "contact_hyperfine_field_T": null}, "Sn2": {"isomer_shift_mm_per_s": 0.01, "quadrupole_splitting_mm_per_s": 0.63, "Vzz_1e21_V_per_m2": -7.16, "asymmetry": 0.6, "Vzz_axis": "at 40° to its shortest bond (to O)", "contact_hyperfine_field_T": null}}, "mean_isomer_shift_mm_per_s": 0.01}, "structure": {"cell": {"a": 8.388, "b": 8.443, "c": 8.511, "alpha": 61.75, "beta": 62.19, "gamma": 62.35}, "sites": [["Mn", "1a", 0, 0, 0], ["Mn", "1a", 0.1825, 0.2035, 0.182], ["Mn", "1a", 0.4858, 0.5003, 0.4937], ["Fe", "1a", 0.6892, 0.7024, 0.69], ["Sn", "1a", 0.3391, 0.3499, 0.3409], ["Sn", "1a", 0.8407, 0.8522, 0.8445], ["P", "1a", 0.093, 0.7931, 0.403], ["P", "1a", 0.2875, 0.6016, 0.8923], ["P", "1a", 0.4021, 0.1019, 0.7824], ["P", "1a", 0.59, 0.8986, 0.2962], ["P", "1a", 0.7836, 0.4106, 0.0893], ["P", "1a", 0.8837, 0.3063, 0.5938], ["O", "1a", 0.0286, 0.8166, 0.2541], ["O", "1a", 0.086, 0.2948, 0.4446], ["O", "1a", 0.0857, 0.7554, 0.91], ["O", "1a", 0.1598, 0.9466, 0.3666], ["O", "1a", 0.2512, 0.0368, 0.8075], ["O", "1a", 0.251, 0.5898, 0.424], ["O", "1a", 0.2764, 0.4541, 0.0954], ["O", "1a", 0.3206, 0.5218, 0.7523], ["O", "1a", 0.3723, 0.1625, 0.935], ["O", "1a", 0.4228, 0.2607, 0.5796], ["O", "1a", 0.4389, 0.0997, 0.2843], ["O", "1a", 0.4418, 0.6811, 0.8387], ["O", "1a", 0.5124, 0.7449, 0.3462], ["O", "1a", 0.5781, 0.4271, 0.235], ["O", "1a", 0.606, 0.9491, 0.7568], ["O", "1a", 0.6721, 0.8542, 0.4429], ["O", "1a", 0.7317, 0.3512, 0.517], ["O", "1a", 0.7362, 0.9147, 0.0938], ["O", "1a", 0.7595, 0.6153, 0.9346], ["O", "1a", 0.8328, 0.2576, 0.0176], ["O", "1a", 0.8366, 0.4562, 0.6717], ["O", "1a", 0.8991, 0.1033, 0.7422], ["O", "1a", 0.9247, 0.3894, 0.164], ["O", "1a", 0.9394, 0.7704, 0.6047]], "relaxed_in": "r²SCAN+U (U = 1.7 eV on Mn and 2.5 eV on Fe)", "starting_structure": "a calculated one from the Alexandria database"}, "ground_state": {"method": "r²SCAN+U", "program": "dft", "energy_above_hull_meV_per_atom": 97, "magnetic_order": "ferrimagnetic"}, "notes_on_the_results": {"notes": ["At Sn1 the calculation gives a contact hyperfine field of +22.3 T, counted as positive along the crystal's net spin moment.", "At Sn2 the calculation gives a contact hyperfine field of +12.5 T, counted as positive along the crystal's net spin moment.", "By Löwdin's projections, Sn1's valence shell holds 0.82 s and 1.35 p electrons, of which the p orbital along the axis of Vzz holds 0.49 electrons, and the two across it 0.43 each on average; Sn2's valence shell holds 0.82 s and 1.35 p electrons, of which the p orbital along the axis of Vzz holds 0.49 electrons, and the two across it 0.43 each on average. These counts move charge from anions to cations, so they compare only between sites with like neighbours, and to about 0.03 electron. In our tests an imbalance of under 0.2 electron followed the gradient poorly. In a few test crystals an s electron was worth about +3.6 mm/s of shift, and a p electron −0.4.", "The remaining notes are on the crystal's structure and ground state.", "The crystal's relaxation began in space group R3 with 36 atoms in the primitive cell, and didn't keep that symmetry.", "The electrons with a U may settle in several states, and this is the lowest that a search found in this cell."]}, "run_times": {"this_property": ["r²SCAN single point, 3 runs (36 atoms, spin-polarised): from 67 s (3×3×3 k-mesh) to 4.1 min (108 k-points) on 16 vCPUs (AMD EPYC), summing to 8.8 min.", "r²SCAN single point with electric field gradients (36 atoms, 108 k-points, spin-polarised): 3.5 min on 16 vCPUs (AMD EPYC).", "Together these used 3.3 vCPU-hours."]}}